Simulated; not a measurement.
{"formula": "BaCaSn2O6", "space_group": "Pmn2_1", "property": "relaxed structure and formation energy", "method": {"name": "r²SCAN", "program": "dft", "known_error": "On oxides and halides in our tests, it missed measured formation enthalpies by 0.07 eV per atom and volumes by 1% on average. Its competing phases and elements may have used any of our builds. Put on one zero, their energies agreed within 0.13 meV per atom in nine of ten, but about one magnetic run in fifty ended in another state."}, "notes": ["A learned potential took the relaxation's first steps, and DFT finished it. No distortion of lower symmetry was looked for, except any that an order of spins or orbitals brings, so the crystal may be unstable against one.", "The values with spin–orbit coupling rest on a further run, with no atom moved. All the others leave it out.", "The hull is built from a list of measured and predicted phases of these elements, in the same method. Most of those were relaxed by a learned potential and then loosely by DFT, which in a few left the potential's cell as it was.", "A label such as O1 counts that element's sites, in the structure's order.", "The formation energy is relative to bcc Ba, fcc Ca, grey Sn and O₂ molecules.", "Our list of phases has no other structure of this formula, so none was compared.", "The gap of an oxide of Zn, Cd, In or tetravalent Sn in r²SCAN is often half the real one."], "values": {"formation_energy_eV_per_atom": -2.436, "energy_above_hull_meV_per_atom": 46, "cohesive_energy_eV_per_atom": 5.2, "band_gap_eV": 2.44, "gap_is_direct": false, "least_direct_gap_eV": 2.45, "density_g_per_cm3": 6.35, "volume_Å3_per_atom": 13.36, "magnetic_order": "none", "formation_energy_with_spin_orbit_eV_per_atom": -2.431, "band_gap_with_spin_orbit_eV": 2.44, "least_direct_gap_with_spin_orbit_eV": 2.44, "dimensions_of_bonding": 3, "is_polar": true, "nearest_neighbours_Å": {"Sn–O": 2.06, "Ca–O": 2.44, "Ba–O": 2.61}, "neighbours": {"Ba": "12 O at 2.61 to 3.13 Å [distorted BaO₁₂ cuboctahedron]", "Ca": "8 O (6 at 2.44 to 2.54 and 2 at 2.94 Å) [2 more O at 3.32 to 3.37 Å]", "Sn": "6 O (2 at 2.06, 2 at 2.07 and 2 at 2.08 Å) [SnO₆ octahedron, angles 82 to 97°]", "O1": "2 Sn at 2.06 Å (161° apart), 1 Ca at 2.47 Å and 2 Ba at 2.61 and 3.13 Å", "O2 and O3": "2 Sn at 2.06 to 2.08 Å (150 to 152° apart), 1 Ca at 2.44 to 2.48 Å and 2 Ba at 2.85 to 3.04 Å", "O4": "2 Sn at 2.07 Å (165° apart), 2 Ca at 2.54 and 2.94 Å and 2 Ba at 2.66 and 3.12 Å"}, "shortest_distances_of_other_pairs_Å": {"Ca–Sn": 3.33, "Ba–Sn": 3.47, "Ba–Ca": 3.83}, "lowest_mixture_of_other_formulas": [{"formula": "BaSnO3", "space_group": "Pm-3m", "share_of_atoms": 0.5, "formation_energy_eV_per_atom": -2.463, "structure_is_from": "the Materials Project"}, {"formula": "CaSnO3", "space_group": "Pnma", "share_of_atoms": 0.5, "formation_energy_eV_per_atom": -2.5, "structure_is_from": "the Materials Project"}], "energy_above_that_mixture_meV_per_atom": 46}, "structure": {"cell": {"a": 8.077, "b": 5.786, "c": 5.717}, "sites": [["Ba", "2a", 0, 0.2429, 0], ["Ca", "2a", 0, 0.702, 0.4816], ["Sn", "4b", 0.2489, 0.7552, 0.998], ["O", "2a", 0, 0.2803, 0.5459], ["O", "2a", 0, 0.7591, 0.9039], ["O", "4b", 0.2039, 0.9614, 0.2895], ["O", "4b", 0.2177, 0.4923, 0.2402]], "relaxed_in": "r²SCAN", "before_relaxation": {"source": "a calculated one from the Open Quantum Materials Database", "space_group": "Pmn2_1", "cell": {"a": 8.096, "b": 5.809, "c": 5.735}, "sites": [["Ba", "2a", 0, 0.2418, 0], ["Ca", "2a", 0, 0.6997, 0.4792], ["Sn", "4b", 0.2488, 0.7557, 0.9973], ["O", "2a", 0, 0.2841, 0.548], ["O", "2a", 0, 0.7605, 0.8969], ["O", "4b", 0.201, 0.9594, 0.2913], ["O", "4b", 0.2149, 0.4936, 0.2405]]}}, "notes_on_the_results": {"notes": ["Through its 12 O, Ba shares faces with 4 Ca and 8 Sn, an edge with 1 Ca, and corners with 12 Ba and 1 Ca. Through its 8 O, Ca shares faces with 4 Ba and 2 Sn, edges with 1 Ba and 4 Sn, and corners with 1 Ba, 4 Ca and 2 Sn. Through its 6 O, Sn shares faces with 4 Ba and 1 Ca, edges with 2 Ca, and corners with 1 Ca and 6 Sn (Sn–O–Sn 150 to 165°).", "No moments survive from a start with parallel spins.", "The band gap is indirect, from a point near k = (0, 0.48, 0.46) to Γ. The least direct gap lies at Γ. Here k is in the reciprocal axes of the conventional cell."]}, "run_times": {"relaxation_and_ground_state": ["The learned potential PET-MAD, first guess at the structure, which DFT may not use (20 atoms): 11 s on 4 vCPUs (Intel Xeon).", "r²SCAN single point, 3 runs (20 atoms): from 14 s (24 k-points) to 36 s (150 k-points) on 4 vCPUs (AMD EPYC), summing to 82 s.", "r²SCAN relaxation (20 atoms, 36 k-points, 5 steps): 29 s on 4 vCPUs (AMD EPYC).", "r²SCAN single point with band energies (20 atoms, 36 k-points, bands at 72 k-points): 19 s on 16 vCPUs (AMD EPYC).", "r²SCAN single point with band energies, 2 runs (20 atoms, 36 k-points): 24 s (bands at 18 k-points) and 25 s (bands at 17 k-points) on 4 vCPUs (AMD EPYC).", "r²SCAN+SOC single point with band energies (20 atoms, 24 k-points, bands at 12 k-points): 29 s on 16 vCPUs (AMD EPYC).", "Together these used 24 vCPU-minutes."]}}